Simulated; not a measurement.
{"material": "amorphous SiO₂/largely crystalline HfO₂ with an oxide layer of 75% B and 25% Tm", "family": "dipole layers between amorphous silica and largely crystalline hafnia", "design": {"dopant": "Tm", "codopant": "B", "share": 75}, "added_cations_1e14_per_cm2": {"B": 5.44, "Tm": 1.81}, "method": "Learned potentials made this structure. NEP89 quenched the two films, and PET-MAD relaxed them, and then, with every mass set to 25 u, melted the middle of the stack at 5000 K, held it at 3200 K for 4.5 ps, cooled it to 1400 K in 9 ps and then to 100 K, and relaxed it. r²SCAN in our DFT code at 500 eV (PAW, Γ point, dipole correction) then relaxed it for up to 12 steps, towards 0.12 eV/Å. Atoms tagged 0 stayed where the potentials put them, and those tagged 2 moved as one body. The undoped stacks' and crystalline oxides' values were calculated beforehand in our DFT code, with the same PAW files. A threshold shift is the vacuum step of a blank, which is the same stack with a layer of HfO₂, less this stack's. The learned potential is poor for open 4f shells, so it melted Lu in place of Tm, and only the DFT relaxation tells the two apart. There Tm is trivalent, with its 4f electrons held in the core, so their levels are left out of the gap.", "check_against_measurements": "This method missed its check: for six elements, differences between mean shifts were 0.32 V off, where 0.25 was allowed and predicting no change gives 0.44. That supports a large change's direction, and not its size. The other quantities are unchecked. No measured shift was compared for B. No measured shift was compared for Tm.", "limits": "There is no silicon channel, gate metal or fixed charge, and the layer was put at the interface by hand. The potentials have no explicit long-range electrostatics. PET-MAD's energies favour large dipoles more than r²SCAN's do, so it probably exaggerates differences between layers. The slab's free faces can set its gap. The melt's height is fixed by an assumed volume for each oxide, which the added thickness mostly repeats.", "note": "This is one small glass. Its step scatters from glass to glass by 0.6 to 1.2 V, depending on the layer, so only the mean of many is a prediction. A state's shares are as our DFT code divides it among the atoms, and another division would give other shares.", "caution": "Some of these results are doubtful; see the notes after them.", "zero_of_the_shifts": "The blank only adds HfO₂ to HfO₂, which should shift nothing, yet its vacuum step lies 0.26 ± 0.05 V from that of the stack with no layer, for an unknown cause. So the zero of these shifts is unsure by about that much, and those from the blank were mostly more negative than the measured ones. This layer's mean shift is negative from the blank and positive from the stack with no layer, so the calculation doesn't show which way it moves a threshold.", "threshold_shift_of_all_cells_V": {"mean": -0.228, "standard_error": 0.086, "cells": 127, "mean_from_the_stack_with_no_layer": 0.036}, "r2SCAN": {"vacuum_step_hafnia_less_silica_eV": -0.849, "slab_gap_eV": 4.09, "highest_filled_state_shares": {"Si": 0.0, "O": 0.94, "Hf": 0.06, "B": 0.0, "Tm": 0.0}, "lowest_empty_state_shares": {"Si": 0.01, "O": 0.43, "Hf": 0.55, "B": 0.01, "Tm": 0.0}, "threshold_shift_V": -1.083, "largest_force_left_eV_per_angstrom": 0.082, "dopants": {"B": {"effective_coordination_number": 3.09, "oxygen_bond_angstrom": 1.384, "share_of_its_oxygens_on_Si": 0.27, "share_of_its_oxygens_on_Hf": 0.4}, "Tm": {"effective_coordination_number": 5.7, "oxygen_bond_angstrom": 2.268, "share_of_its_oxygens_on_Si": 0.36, "share_of_its_oxygens_on_Hf": 0.55}}, "Si_O_Si_bridges": 43, "oxygens_on_one_Si": 10, "O_O_bonds": 0}, "structure_from_the_learned_potentials": {"cell_angstrom": [10.5, 10.5, 29.0], "elements": "Si O O O O Si Si O O O Si O Si O O Si Si O Si Si O O O O O O O Si O O Si O O O O O O O Si O Si Si O O Si O Si O O O O Si O O O O Si O O O Si O O Si O O Si O O Si Si Si O Hf Hf O O O O O O O O Hf O Hf O O O O O Hf O Hf O Hf O O O O O Hf Hf O O Hf Hf O O O O O Hf Hf O O O O Hf Hf O O O O Hf Hf O O O O Hf Hf O O Hf Hf O Hf Hf O O O Hf O O B B O O O B O Tm B O B O B O O Tm O O O", "tags": "00000101101101110010101010110010110000110110010101101101111000011010010022122212111111222121212112212111221211122211112212211211122222211221221111111111111111111111", "positions_angstrom": [[2.89, 8.423, 5.911], [7.888, 6.806, 6.259], [8.286, 2.009, 7.238], [9.665, 8.575, 5.763], [4.387, 8.602, 5.336], [5.876, 5.043, 14.417], [6.776, 9.222, 8.793], [4.275, 3.964, 9.509], [2.044, 2.293, 13.361], [8.072, 8.752, 7.929], [7.124, 7.56, 14.016], [10.408, 6.74, 10.529], [1.938, 3.24, 6.978], [7.713, 10.469, 9.498], [8.151, 6.403, 13.465], [9.304, 5.685, 10.002], [1.843, 8.073, 8.452], [3.144, 2.26, 6.498], [7.63, 5.339, 12.352], [1.388, 6.0, 6.453], [5.861, 2.279, 10.689], [4.971, 0.527, 5.746], [7.909, 5.873, 10.85], [1.742, 9.541, 5.554], [8.414, 3.935, 12.516], [8.966, 5.626, 8.448], [9.942, 4.245, 10.379], [9.333, 3.191, 11.418], [0.643, 9.047, 7.911], [0.4, 2.81, 6.674], [9.176, 0.656, 9.939], [2.182, 4.626, 6.215], [4.067, 8.267, 12.004], [6.864, 3.984, 15.142], [7.006, 9.18, 5.501], [5.868, 2.868, 6.19], [1.496, 6.551, 7.984], [10.315, 5.756, 6.155], [2.802, 8.376, 13.04], [6.062, 8.446, 10.045], [8.16, 8.385, 6.334], [5.629, 1.426, 12.017], [6.762, 1.621, 13.114], [10.125, 0.452, 6.283], [8.85, 5.644, 6.824], [2.604, 2.875, 11.154], [0.329, 9.528, 6.373], [2.092, 8.026, 10.02], [4.987, 1.571, 8.25], [8.604, 2.028, 10.643], [1.738, 7.272, 12.436], [9.874, 1.693, 7.255], [9.962, 10.402, 11.135], [5.451, 10.398, 11.615], [2.157, 7.042, 5.476], [6.072, 5.016, 12.79], [5.528, 8.806, 11.561], [2.229, 5.387, 10.527], [6.545, 8.231, 12.668], [5.635, 9.435, 7.666], [4.702, 1.822, 6.657], [6.578, 3.609, 8.552], [3.113, 8.473, 7.528], [1.494, 6.788, 10.913], [8.838, 9.794, 16.709], [1.97, 3.516, 8.563], [2.721, 3.968, 9.925], [10.328, 1.296, 8.74], [8.047, 4.34, 6.36], [5.39, 2.814, 9.269], [7.188, 3.207, 7.082], [5.518, 9.542, 6.052], [3.499, 2.131, 21.837], [10.498, 0.66, 23.23], [10.355, 2.556, 16.004], [6.994, 2.13, 21.841], [5.243, 4.618, 23.606], [5.249, 7.059, 23.657], [5.11, 8.818, 19.902], [5.25, 9.867, 23.603], [5.459, 1.931, 15.941], [6.51, 6.736, 19.125], [8.83, 8.631, 19.887], [3.319, 8.89, 19.093], [5.244, 3.981, 20.027], [0.085, 4.706, 19.487], [10.495, 4.658, 21.649], [10.493, 7.382, 21.844], [0.003, 9.909, 21.645], [3.147, 8.035, 17.288], [1.751, 9.864, 23.6], [3.524, 6.502, 16.0], [3.496, 4.659, 21.651], [3.388, 4.538, 19.464], [10.496, 2.133, 21.843], [7.145, 4.993, 19.551], [1.263, 4.549, 13.272], [3.496, 7.379, 21.847], [8.744, 4.618, 23.605], [6.828, 3.622, 18.029], [7.0, 7.378, 21.838], [1.763, 1.9, 18.379], [8.368, 1.855, 18.67], [1.823, 3.207, 20.001], [1.75, 1.806, 23.653], [3.499, 0.66, 23.228], [5.153, 3.646, 16.987], [8.742, 7.062, 23.664], [1.772, 5.728, 19.284], [10.283, 0.971, 18.983], [9.021, 5.737, 19.148], [3.502, 9.904, 21.646], [6.997, 5.912, 23.234], [8.745, 3.248, 22.132], [10.494, 4.305, 15.188], [0.26, 3.349, 17.897], [1.446, 1.41, 16.397], [5.964, 6.656, 14.824], [6.995, 0.662, 23.232], [8.746, 8.498, 22.129], [7.251, 0.364, 18.953], [1.744, 4.614, 23.605], [8.75, 9.871, 23.597], [4.198, 5.394, 17.659], [7.45, 1.984, 14.904], [1.746, 8.495, 22.129], [1.875, 5.713, 15.349], [1.61, 8.498, 19.998], [7.837, 8.605, 14.944], [5.244, 1.811, 23.659], [5.245, 3.25, 22.132], [5.249, 8.496, 22.13], [1.74, 7.057, 23.659], [6.997, 9.908, 21.648], [10.492, 5.91, 23.235], [6.941, 8.746, 19.048], [2.614, 0.113, 18.572], [1.747, 3.248, 22.129], [3.493, 5.91, 23.236], [0.5, 9.198, 17.363], [8.744, 1.811, 23.659], [6.997, 4.656, 21.65], [10.488, 9.518, 19.364], [8.532, 2.188, 16.71], [4.233, 1.917, 12.692], [7.552, 9.353, 16.146], [5.425, 0.525, 15.959], [2.122, 9.831, 13.257], [9.415, 1.603, 14.411], [6.779, 8.696, 17.119], [1.059, 4.916, 14.622], [0.183, 9.646, 15.082], [2.322, 9.738, 15.914], [10.112, 9.516, 16.318], [0.097, 2.597, 12.266], [3.023, 2.349, 12.359], [4.469, 4.709, 15.169], [1.1, 3.236, 12.946], [4.341, 10.314, 16.069], [6.766, 0.131, 15.689], [0.185, 0.254, 13.094], [3.231, 7.97, 14.576], [3.512, 2.943, 18.014], [8.735, 3.314, 20.018]]}, "structure_after_r2SCAN": {"cell_angstrom": [10.5, 10.5, 29.0], "elements": "Si O O O O Si Si O O O Si O Si O O Si Si O Si Si O O O O O O O Si O O Si O O O O O O O Si O Si Si O O Si O Si O O O O Si O O O O Si O O O Si O O Si O O Si O O Si Si Si O Hf Hf O O O O O O O O Hf O Hf O O O O O Hf O Hf O Hf O O O O O Hf Hf O O Hf Hf O O O O O Hf Hf O O O O Hf Hf O O O O Hf Hf O O O O Hf Hf O O Hf Hf O Hf Hf O O O Hf O O B B O O O B O Tm B O B O B O O Tm O O O", "tags": "00000101101101110010101010110010110000110110010101101101111000011010010022122212111111222121212112212111221211122211112212211211122222211221221111111111111111111111", "positions_angstrom": [[2.89, 8.423, 5.911], [7.888, 6.806, 6.259], [8.286, 2.009, 7.238], [9.665, 8.575, 5.763], [4.387, 8.602, 5.336], [5.856, 4.863, 14.288], [6.776, 9.222, 8.793], [4.286, 3.995, 9.456], [2.058, 2.272, 13.305], [8.072, 8.752, 7.929], [7.064, 7.42, 13.931], [10.396, 6.71, 10.529], [1.938, 3.24, 6.978], [7.669, 10.477, 9.474], [8.1, 6.272, 13.408], [9.312, 5.646, 9.99], [1.843, 8.073, 8.452], [3.144, 2.26, 6.498], [7.622, 5.212, 12.284], [1.388, 6.0, 6.453], [5.814, 2.26, 10.667], [4.971, 0.527, 5.746], [7.906, 5.786, 10.806], [1.742, 9.541, 5.554], [8.461, 3.844, 12.459], [8.966, 5.626, 8.448], [9.971, 4.206, 10.318], [9.368, 3.128, 11.336], [0.643, 9.047, 7.911], [0.4, 2.81, 6.674], [9.154, 0.627, 9.889], [2.182, 4.626, 6.215], [4.045, 8.169, 11.891], [6.888, 3.843, 14.985], [7.006, 9.18, 5.501], [5.868, 2.868, 6.19], [1.496, 6.551, 7.984], [10.315, 5.756, 6.155], [2.817, 8.316, 12.96], [6.091, 8.354, 9.988], [8.16, 8.385, 6.334], [5.614, 1.316, 11.935], [6.804, 1.456, 12.968], [10.125, 0.452, 6.283], [8.85, 5.644, 6.824], [2.684, 2.858, 11.126], [0.329, 9.528, 6.373], [2.067, 8.019, 10.018], [4.987, 1.571, 8.25], [8.582, 2.003, 10.567], [1.711, 7.232, 12.413], [9.874, 1.693, 7.255], [9.932, 10.331, 11.048], [5.407, 10.306, 11.476], [2.157, 7.042, 5.476], [6.058, 4.87, 12.663], [5.508, 8.712, 11.477], [2.245, 5.381, 10.502], [6.498, 8.122, 12.596], [5.635, 9.435, 7.666], [4.702, 1.822, 6.657], [6.578, 3.609, 8.552], [3.113, 8.473, 7.528], [1.481, 6.76, 10.892], [8.801, 9.624, 16.596], [1.97, 3.516, 8.563], [2.744, 3.966, 9.91], [10.328, 1.296, 8.74], [8.047, 4.34, 6.36], [5.381, 2.823, 9.255], [7.188, 3.207, 7.082], [5.518, 9.542, 6.052], [3.404, 1.862, 21.614], [10.404, 0.392, 23.007], [10.368, 2.452, 15.809], [6.9, 1.862, 21.618], [5.149, 4.349, 23.384], [5.155, 6.791, 23.435], [5.038, 8.548, 19.719], [5.156, 9.599, 23.38], [5.434, 1.782, 15.717], [6.455, 6.486, 18.888], [8.747, 8.346, 19.686], [3.243, 8.705, 18.948], [5.157, 3.726, 19.788], [0.008, 4.486, 19.291], [10.401, 4.39, 21.427], [10.398, 7.113, 21.622], [-0.091, 9.641, 21.423], [3.144, 7.852, 17.146], [1.656, 9.596, 23.378], [3.609, 6.381, 15.834], [3.401, 4.391, 21.428], [3.304, 4.315, 19.261], [10.402, 1.865, 21.621], [7.075, 4.742, 19.331], [1.245, 4.505, 13.082], [3.402, 7.111, 21.624], [8.65, 4.35, 23.382], [6.769, 3.345, 17.829], [6.906, 7.109, 21.615], [1.695, 1.67, 18.18], [8.312, 1.632, 18.45], [1.747, 2.96, 19.792], [1.656, 1.538, 23.43], [3.405, 0.392, 23.005], [5.065, 3.433, 16.83], [8.648, 6.794, 23.442], [1.697, 5.506, 19.123], [10.242, 0.751, 18.789], [8.944, 5.472, 18.89], [3.408, 9.636, 21.423], [6.902, 5.643, 23.011], [8.65, 2.98, 21.909], [10.58, 4.215, 15.048], [0.227, 3.154, 17.701], [1.388, 1.228, 16.191], [5.891, 6.488, 14.715], [6.901, 0.394, 23.009], [8.652, 8.229, 21.906], [7.237, 0.131, 18.786], [1.65, 4.346, 23.383], [8.656, 9.602, 23.374], [4.147, 5.191, 17.483], [7.455, 1.848, 14.762], [1.651, 8.227, 21.906], [1.948, 5.65, 15.14], [1.506, 8.315, 19.78], [7.81, 8.449, 14.836], [5.15, 1.543, 23.437], [5.151, 2.982, 21.909], [5.155, 8.228, 21.908], [1.646, 6.788, 23.436], [6.902, 9.639, 21.426], [10.397, 5.642, 23.012], [6.866, 8.506, 18.876], [2.618, -0.092, 18.278], [1.653, 2.98, 21.907], [3.399, 5.641, 23.014], [0.46, 8.979, 17.185], [8.65, 1.542, 23.436], [6.903, 4.387, 21.427], [10.365, 9.294, 19.169], [8.558, 2.017, 16.514], [4.239, 1.785, 12.669], [7.51, 9.21, 16.017], [5.413, 0.378, 15.757], [2.162, 9.777, 13.178], [9.421, 1.506, 14.219], [6.696, 8.548, 16.955], [1.108, 4.857, 14.447], [0.12, 9.484, 14.925], [2.298, 9.585, 15.821], [10.067, 9.331, 16.162], [0.158, 2.502, 12.11], [3.059, 2.292, 12.334], [4.45, 4.499, 15.004], [1.126, 3.183, 12.797], [4.327, 10.174, 15.872], [6.763, -0.012, 15.536], [0.184, 0.139, 13.002], [3.279, 7.893, 14.467], [3.419, 2.735, 17.801], [8.669, 3.066, 19.808]]}, "notes_on_the_results": {"known_limit": "Where our DFT code holds a lanthanide's 4f shell in the core, it uses pslibrary's PAW files with an added f projector. That projector was set by agreement with VASP, so a repeat in VASP isn't wholly independent. "}, "run_times": ["melt and quench of 2 cells with the learned potential PET-MAD, 64 runs (164 atoms): 2,099 to 4,952 s each on 4 vCPUs (AMD EPYC, Intel Xeon).", "r²SCAN relaxation in our DFT code, 128 runs (164 atoms): 104 to 811 s each on 16 vCPUs (AMD EPYC, Intel Xeon).", "HSE06 single point in our DFT code, 4 runs (164 atoms): 453 to 1,046 s each on 16 vCPUs (AMD EPYC, Intel Xeon)."]}